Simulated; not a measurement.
{"subject": "Diffusion of one Si adatom on Zr(0001)", "series": ["Adatoms on Zr(0001), in which the adatom changes", "Si adatoms on metals' close-packed faces, in which the substrate's metal changes"], "substrate": "The cell has Zr₆₄ and one adatom, in 12.74 × 12.74 Å at 60°, and is 22.8 Å high. It was cut from the hcp crystal (a = 3.185 Å in PBEsol, and r²SCAN+rVV10's c/a of 1.589), with close-packed rows along x, and its lowest 32 atoms are held. The clean slab was relaxed in each semilocal method, also from one random shake, which found nothing lower by over 0.02 eV. No other reconstruction was tried, whatever the real face does.", "method": {"PBEsol": "Plane-wave PAW in the DFT code, with a cutoff of 420 eV (the middle of a smooth one), 3 × 3 k-points centred on Γ, Gaussian smearing of 0.15 eV extrapolated to zero, and a dipole correction. Sites and saddles were run without spin, unless a test of each found a lower magnetic state. Each site and saddle is converged to 0.03 eV/Å on DFT's own forces, and each saddle's DFT curvature along its path is negative or nearly zero, unless a doubt says otherwise. Forces had an SCF tolerance of 1e-6 eV an atom, which is looser than the default. Each energy had the default, and the program's search for lower electronic states. In a magnetic slab that search keeps the order of the slab's moments.", "r²SCAN+rVV10": "Converged in the same way at its own lattice constant (+1.5%), with a cutoff of 450 eV. PBEsol's points didn't give its barriers, so it had a search of its own, from those paths.", "RPBE": "Converged in the same way at its own lattice constant (+2.4%), with a cutoff of 420 eV. Its points began at PBEsol's, and it had no search of its own for other sites or paths.", "search": "The learned potential PET-MAD-S v1.6.0 and then PET-OMAD-S v1.0.0, corrected to this case's 34 PBEsol points, proposed the structures. From 6 unlike places it found 2 sites and traced 3 paths between sites, and 6 exchanges with one surface atom, of which DFT followed the lowest if it came within about 0.6 eV of the hops. Every energy here is DFT's, but which sites a saddle joins, and the stability of each point in other directions, rest on that corrected potential.", "left_out": "The energies have no zero-point or thermal part, and no spin–orbit coupling. The cell is neutral, and the surface has no defects but those named."}, "known_errors": ["Against 87 measured barriers on flat faces, mostly of metals, r²SCAN+rVV10's median error is 26% (0.08 eV), more often too high than too low, which misses our mark of 20%. Between cases that share an adatom or a substrate and differ by over 0.1 eV, it has the right order in 169 of 186 pairs, with a mean error of 47% of the mean difference. The measurements have errors too, and those of different laboratories sometimes differ severalfold. On the 67 that all three have, the median errors are 25% in r²SCAN+rVV10, 26% in PBEsol and 19% in RPBE.", "Against 26 measured adsorption energies of metal atoms, nearly all on metals, r²SCAN+rVV10's median error is 26% (0.53 eV; always guessing the measured median gives 15%), and it binds too strongly in 21. That misses our mark of 10%.", "A harder search from other starts, begun on another potential, was made for 24 random cases of this sort. It changed none of 31 barriers by over 0.03 eV, and 2 more had a value in only one of the searches. Rearranged structures are only met by chance, and it met one over 0.1 eV below the usual search's lowest in 1 of those cases. In one its lowest site was 1.6 eV (20%) higher.", "In 15 random cases on flat metals, two more layers with a finer k-mesh and more vacuum changed barriers by a mean of 0.01 eV (2% of their mean size) and at most 0.03 eV, and adsorption energies by a mean of 0.04 eV (1% or less of their mean size) and at most 0.14 eV. In 1 case the larger cell gave no barrier. In one more the two cells' lowest sites were unlike structures, 2.8 eV apart.", "In 11 random cases on flat metals, a wider cell changed barriers by a mean of 0.01 eV (3% of their mean size) and at most 0.07 eV, and adsorption energies by a mean of 0.04 eV (1% of their mean size) and at most 0.11 eV. In one more the two cells' lowest sites were unlike structures, 1.1 eV apart."], "meanings": "An adsorption energy is from the clean slab and the free atom, and is negative where the atom binds. A barrier for hopping is the highest saddle on the lowest route that was found from the adatom's lowest site to a copy of it, less that site's energy. A structure counts as rearranged, and not as a site, if an atom of the slab has left its place, or if the adatom lies over 2 Å below where it would touch the slab from above (by covalent radii). In an exchange the adatom takes a surface atom's place, and that atom becomes the adatom. Its barrier also counts from the lowest site.", "doubts": ["Some of these results are doubtful; see the notes after them."], "energies_eV": {"barrier for hopping, in the easiest direction": {"PBEsol": 0.185, "r²SCAN+rVV10": 0.089, "RPBE": 0.109}, "barrier for exchange with a surface atom": {"PBEsol": 0.614, "RPBE": 0.697}, "adsorption energy": {"PBEsol": -5.443, "r²SCAN+rVV10": -5.171, "RPBE": -4.631}}, "agreement_between_methods": ["The barrier for hopping spans 0.096 eV among these 3 methods, or 75% of their mean size.", "The adsorption energy spans 0.812 eV among these 3 methods, or 16% of their mean size.", "Of the easiest hop and exchange, the easiest hop is lower in PBEsol and RPBE.", "They agree on the sign of each energy that more than one of them gives."], "rates_per_second": {"about": "At 25, 100, 250 and 400 °C, for crossing one copy of that saddle from the site that its barrier counts from, by transition-state theory with no tunnelling or recrossing. Every method takes PBEsol's prefactors, which treat the adatom alone, on a held slab, as a quantum harmonic oscillator. The prefactors haven't been checked against measurements, and an error of 0.1 eV in a barrier changes a rate 49-fold at 25 °C and 5.6-fold at 400 °C.", "hopping, in the easiest direction": {"prefactor": "6.6e12, 6.5e12, 6.4e12, 6.4e12 (from vibrations of 5.1, 7.5 and 8.0 THz at the site, and 6.0 and 8.1 THz across the saddle)", "note": "The barrier is under 3 kT from 100 °C in r²SCAN+rVV10, and from 250 °C in RPBE. The motion is then no longer by separate hops, and the rate is only a scale.", "PBEsol": "5.0e9, 2.1e10, 1.1e11, 2.6e11", "r²SCAN+rVV10": "2.1e11, 4.1e11, 8.9e11, 1.4e12", "RPBE": "9.5e10, 2.2e11, 5.7e11, 9.7e11", "fastest_over_slowest": "42, 20, 8.4, 5.2"}, "exchange with a surface atom": {"prefactor": "6.6e12, 6.5e12, 6.4e12, 6.4e12 (assumed to be that for hopping in the easiest direction, so these rates may be tenfold off or more)", "PBEsol": "2.8e2, 3.3e4, 7.8e6, 1.6e8", "RPBE": "1.1e1, 2.5e3, 1.2e6, 3.9e7", "fastest_over_slowest": "25, 13, 6.3, 4.2"}}, "routes_in_PBEsol": {"barrier for hopping, in the easiest direction": "Routes of this height span the whole plane. On the corrected potential one of them has 3 moves, of 1.7, 0.9 and 0.9 Å, and advances by (1.6, -2.8) Å.", "barrier for exchange with a surface atom": "On the corrected potential the Zr atom that is pushed out ends 2.7 Å from where the adatom was."}, "sites_and_saddles_in_PBEsol": {"lowest site": {"place": "a bridge", "nearest_neighbours_A": "2 Zr at 2.59, 1 Zr at 2.82, 1 Zr at 2.84", "height_over_the_clean_slab's_outermost_atom_A": 1.53, "most_displaced_atom_of_the_slab": "Zr, by 0.39 Å", "adatom's_Hirshfeld_moment_muB": 0.0, "change_in_the_work_function_eV": 0.04, "atoms_around_the_adatom_A": "Si 0.00 0.00 0.00; Zr -1.90 0.00 -1.76; Zr 1.90 0.00 -1.76; Zr 0.00 -2.47 -1.37; Zr 0.00 2.51 -1.34; Zr 0.00 0.82 -3.96"}, "saddle of the hop": {"energy_over_the_lowest_site_eV": 0.185, "place": "0.4 Å from an hcp hollow (above an atom of the second layer)", "nearest_neighbours_A": "1 Zr at 2.59, 1 Zr at 2.61, 1 Zr at 2.73", "height_over_the_clean_slab's_outermost_atom_A": 1.82, "most_displaced_atom_of_the_slab": "Zr, by 0.24 Å", "adatom's_Hirshfeld_moment_muB": 0.0, "change_in_the_work_function_eV": 0.1, "adatom's_rough_share_of_the_motion_along_the_path": 0.56, "atoms_around_the_adatom_A": "Si 0.00 0.00 0.00; Zr -1.59 -0.46 -1.99; Zr 1.75 -0.45 -1.89; Zr 0.08 2.16 -1.67; Zr 0.06 -3.08 -1.65; Zr -3.17 2.28 -1.75"}, "saddle of the exchange": {"energy_over_the_lowest_site_eV": 0.614, "nearest_neighbours_A": "1 Zr at 2.49, 1 Zr at 2.54, 1 Zr at 2.67, 1 Zr at 2.72, 1 Zr at 2.81", "height_over_the_clean_slab's_outermost_atom_A": 0.26, "most_displaced_atom_of_the_slab": "Zr, by 0.99 Å, with its neighbours 1 Si at 2.49, 1 Zr at 2.69, 1 Zr at 2.84, 1 Zr at 3.02, 1 Zr at 3.08, 1 Zr at 3.12 Å", "adatom's_Hirshfeld_moment_muB": 0.0, "change_in_the_work_function_eV": -0.06, "adatom's_rough_share_of_the_motion_along_the_path": 0.59, "atoms_around_the_adatom_A": "Si 0.00 0.00 0.00; Zr -2.49 -0.10 -0.05; Zr 2.51 -0.08 -0.35; Zr 0.14 -2.66 -0.17; Zr 0.03 2.71 -0.28; Zr 0.06 1.00 -2.62; Zr -1.50 -1.70 -2.54; Zr 1.74 -1.76 -2.65"}, "end of the exchange": {"nearest_neighbours_A": "1 Zr at 2.56, 2 Zr at 2.72, 2 Zr at 2.75, 3 Zr at 2.76", "height_over_the_clean_slab's_outermost_atom_A": -0.33, "most_displaced_atom_of_the_slab": "Zr, by 1.89 Å, with its neighbours 1 Si at 2.56, 2 Zr at 2.91, 2 Zr at 3.12, 1 Zr at 3.42 Å", "place": "in the place of the atom that it pushed out", "adatom's_Hirshfeld_moment_muB": 0.0, "change_in_the_work_function_eV": -0.31, "atoms_around_the_adatom_A": "Si 0.00 0.00 0.00; Zr -1.59 0.92 1.78; Zr 0.60 2.63 0.36; Zr -1.98 -1.83 0.36; Zr 1.17 -2.47 0.30; Zr 2.73 0.22 0.30; Zr -1.94 1.12 -1.61; Zr 1.20 1.15 -2.21; Zr -0.40 -1.61 -2.21; Zr 2.83 -1.64 -2.06; Zr -2.34 3.32 0.32; Zr -4.05 0.36 0.32"}, "other site 1": {"energy_over_the_lowest_site_eV": 0.152, "place": "an hcp hollow (above an atom of the second layer)", "nearest_neighbours_A": "3 Zr at 2.64", "height_over_the_clean_slab's_outermost_atom_A": 1.9, "most_displaced_atom_of_the_slab": "Zr, by 0.10 Å", "adatom's_Hirshfeld_moment_muB": 0.0, "change_in_the_work_function_eV": 0.13, "atoms_around_the_adatom_A": "Si 0.00 0.00 0.00; Zr -1.57 -0.89 -1.92; Zr 1.58 -0.89 -1.91; Zr 0.01 1.83 -1.91; Zr 0.00 -3.67 -1.82; Zr -3.19 1.86 -1.82; Zr 3.21 1.86 -1.82"}}, "in_the_other_searches": {"r²SCAN+rVV10": {"lowest site": {"place": "an hcp hollow (above an atom of the second layer)", "nearest_neighbours_A": "1 Zr at 2.65, 2 Zr at 2.66", "size_of_the_adatom's_moment_muB": 0.08}, "saddle of the easiest hop": {"place": "0.4 Å from an fcc hollow (above no atom of the second layer)", "nearest_neighbours_A": "1 Zr at 2.57, 2 Zr at 2.69", "size_of_the_adatom's_moment_muB": 0.05}}}, "clean_surface": {"work_function_eV": {"PBEsol": 4.28, "r²SCAN+rVV10": 4.06, "RPBE": 4.03}, "top_layer's_d_band_centre_from_the_Fermi_level_eV": {"PBEsol": {"Zr": 1.35}}, "largest_Hirshfeld_moment_of_an_atom_muB": {"PBEsol": 0.0, "r²SCAN+rVV10": 1.06, "RPBE": 0.62}}, "free_atom": {"moment_muB": {"PBEsol": 2.0, "r²SCAN+rVV10": 2.0, "RPBE": 2.0}}, "notes_on_the_results": {"doubts": ["At the saddle of the exchange an atom far from the adatom has moved by 0.4 Å, so its energy probably depends on the cell's size.", "For the lowest site, saddle of the hop, saddle of the exchange, other site 1 and clean slab, the program warned in RPBE that it couldn't confirm the electronic state as the lowest.", "The clean slab is magnetic in r²SCAN+rVV10 (up to 1.06 μB on an atom) and RPBE (up to 0.62 μB on an atom), but not in PBEsol. That magnetism may be an error of the functional, which its values then carry."]}, "run_times": ["r²SCAN+rVV10 relaxation of a bulk metal in the DFT code (2 atoms): 15 s on 8 vCPUs (AMD EPYC).", "r²SCAN+rVV10 relaxation of a clean slab (64 atoms): 4,417 s on 16 vCPUs (AMD EPYC).", "PBEsol relaxation of a bulk metal in the DFT code (2 atoms): 10 s on 8 vCPUs (AMD EPYC).", "PBEsol relaxation of a clean slab, 2 runs (64 atoms): 70 to 541 s each on 16 vCPUs (AMD EPYC).", "search for sites and paths on the learned potential PET-MAD-S v1.6.0 (65 atoms): 247 s on 8 vCPUs (Intel Xeon).", "PBEsol single points that steer the search in the DFT code, 5 runs (65 atoms): 9 to 20 s each on one H100.", "search for sites and paths on the learned potential PET-OMAD-S v1.0.0, corrected to the DFT points so far, 6 runs (65 atoms): 224 to 296 s each on 8 vCPUs (Intel Xeon).", "PBEsol points that settle a minimum, and its search for lower states, in the DFT code, 3 runs (65 atoms): 36 to 51 s each on one H100.", "PBEsol points that settle a saddle, and its search for lower states, in the DFT code, 3 runs (65 atoms): 37 to 41 s each on one H100.", "PBEsol single point of a clean slab, with the search for lower states, in the DFT code (64 atoms): 431 s on 16 vCPUs (AMD EPYC).", "PBEsol states of a free atom in the DFT code (1 atoms): 39 s on 8 vCPUs (AMD EPYC).", "PBEsol single points for the adatom's vibrations in the DFT code, 2 runs (65 atoms): 20 to 31 s each on one H100.", "r²SCAN+rVV10 single point of a clean slab, with the search for lower states, in the DFT code (64 atoms): 990 s on 16 vCPUs (AMD EPYC).", "r²SCAN+rVV10 states of a free atom in the DFT code (1 atoms): 172 s on 8 vCPUs (AMD EPYC).", "r²SCAN+rVV10 points that settle a minimum, and its search for lower states, in the DFT code, 2 runs (65 atoms): 75 to 80 s each on one H100.", "r²SCAN+rVV10 points that settle a saddle, and its search for lower states, in the DFT code, 3 runs (65 atoms): 79 to 91 s each on one H100.", "r²SCAN+rVV10 single points that steer the search in the DFT code, 2 runs (65 atoms): 19 to 32 s each on one H100.", "RPBE relaxation of a bulk metal in the DFT code (2 atoms): 9 s on 8 vCPUs (AMD EPYC).", "RPBE relaxation of a clean slab, 2 runs (64 atoms): 153 to 916 s each on 16 vCPUs (Intel Xeon).", "RPBE single point of a clean slab, with the search for lower states, in the DFT code (64 atoms): 1,692 s on 16 vCPUs (Intel Xeon).", "RPBE states of a free atom in the DFT code (1 atoms): 31 s on 8 vCPUs (AMD EPYC).", "RPBE points that settle a minimum, and its search for lower states, in the DFT code, 2 runs (65 atoms): 50 to 64 s each on one H100.", "RPBE points that settle a saddle, and its search for lower states, in the DFT code, 3 runs (65 atoms): 62 to 76 s each on one H100."]}